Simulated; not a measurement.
{"formula": "Ce2O2Te", "space_group": "I4/mmm", "property": "infrared spectrum", "method": {"name": "r²SCAN+U (U = 1 eV on Ce), from the harmonic vibrations at Γ and the Born charges, with those charges from Berry phases, and with the electronic permittivity in HSE06", "program": "dft", "known_error": "In our tests of r²SCAN on 200 measured infrared and Raman lines of 41 crystals, half of the frequencies were within 1.6% and nine in ten within 7%, soft ones worst, but no intensity was compared with a measurement; none of those tests was on a magnet or was in r²SCAN+U."}, "notes": ["By symmetry, the optical modes are A1g + B1g + 2Eg, seen in Raman spectra alone; and 2A2u + 2Eu, seen in infrared spectra alone.", "Only a few kinds of bond are examined in naming a mode's motion, so it may also stretch others.", "The magnetic order has less symmetry than the atoms, and the modes are averaged over its domains, so any splitting that it causes is left out.", "The lines are at their harmonic, transverse frequencies. Stability away from Γ wasn't calculated. Intensities are areas, averaged over directions and for a mole of the formula as it's written. A relative one has the largest as 100, and is null where symmetry forbids the line. Brackets give the direction of the field that is absorbed. Only the main shares of the kinetic energy are given.", "The values leave out spin–orbit coupling.", "The remaining notes are on the crystal's structure and ground state.", "r²SCAN leaves the 4f electron of trivalent Ce at the Fermi level, which can make an insulator a metal. A partly filled 4f shell has several states in r²SCAN, and a calculation can end in one that is up to 0.1 eV per atom above the lowest.", "Beside the open 4f shell of trivalent Ce, Eu or Yb, the gap in r²SCAN usually opens at the 4f levels, and was 4 to 8 times too narrow in our tests on five oxides.", "r²SCAN can choose the wrong magnetic order, or give one to a crystal that really has none."], "caution": "The crystal's structure or ground state is in some doubt; see the notes after the results.", "values": {"infrared_active_lines": 4, "strongest_line_cm-1": 259, "its_intensity_km_per_mol": 3411, "total_intensity_km_per_mol": 5263, "highest_polar_longitudinal_frequency_cm-1": 530, "lines": [{"frequency_cm-1": 68, "symmetry": "Eu (⊥ c)", "relative_intensity": 11, "raman_active": false, "kinetic_energy": "Te 70%, Ce 29%"}, {"frequency_cm-1": 96, "symmetry": "A2u (∥ c)", "relative_intensity": 4, "raman_active": false, "kinetic_energy": "Te 70%, Ce 30%"}, {"frequency_cm-1": 110, "symmetry": "Eg", "relative_intensity": null, "raman_active": true, "kinetic_energy": "Ce 100%"}, {"frequency_cm-1": 194, "symmetry": "A1g", "relative_intensity": null, "raman_active": true, "kinetic_energy": "Ce 100%"}, {"frequency_cm-1": 259, "symmetry": "Eu (⊥ c)", "relative_intensity": 100, "raman_active": false, "kinetic_energy": "O 92%", "motion": "stretches Ce–O"}, {"frequency_cm-1": 302, "symmetry": "B1g", "relative_intensity": null, "raman_active": true, "kinetic_energy": "O 100%", "motion": "stretches Ce–O"}, {"frequency_cm-1": 404, "symmetry": "A2u (∥ c)", "relative_intensity": 39, "raman_active": false, "kinetic_energy": "O 93%", "motion": "stretches Ce–O"}, {"frequency_cm-1": 423, "symmetry": "Eg", "relative_intensity": null, "raman_active": true, "kinetic_energy": "O 100%", "motion": "stretches Ce–O"}]}, "structure": {"cell": {"a": 4.079, "c": 12.968}, "sites": [["Ce", "4e", 0, 0, 0.3414], ["O", "4d", 0, 0.5, 0.25], ["Te", "2a", 0, 0, 0]], "relaxed_in": "r²SCAN", "starting_structure": "a measured one from the Crystallography Open Database"}, "ground_state": {"method": "r²SCAN", "program": "dft", "energy_above_hull_meV_per_atom": 0, "magnetic_order": "ferromagnetic", "kind_of_order_is_decided_in_this_method": false}, "notes_on_the_results": {"notes": ["In r²SCAN the gap is under 0.3 eV, so the crystal was relaxed again in r²SCAN+U, with a U of 1 eV on Ce. These results are for that crystal, and the structure that is given is the one from which it began. The new cell is 0.8% larger, and its gap on the k-mesh is 1.10 eV. The field's k-mesh was a little too coarse. So HSE06's response is corrected by half of the change that PBEsol+U shows from that mesh to a converged one, since HSE06's electronic permittivity changed by about that share in our tests. Uncorrected, the mean electronic permittivity is 6.16. In our tests HSE06's electronic permittivity was 5% below the measured one in MnO, and 7 to 25% below PBEsol+U's in four oxides.", "The Born charges, as means over directions and each element's atoms, are 4.68 for Ce, −3.38 for O and −2.61 for Te.", "The remaining notes are on the crystal's structure and ground state.", "A distortion to a lower symmetry strains the crystal by up to 0.6% and shifts atoms by up to 0.03 Å, which is averaged out in the structure that is given."]}, "run_times": {"this_property": ["r²SCAN+U single point, 5 runs (spin-polarised): from 27 s to 3.6 min (both of those: 10 atoms, 60 k-points) on 4 vCPUs, summing to 6.0 min.", "r²SCAN+U single point (10 atoms, 200 k-points, spin-polarised): 45 s on 16 vCPUs (Intel Xeon).", "r²SCAN+U search for the lowest filling of the orbitals, 2 runs (10 atoms, 16 k-points, spin-polarised, light settings): 36 to 55 s each on 4 vCPUs.", "r²SCAN+U relaxation (10 atoms, 60 k-points, spin-polarised, 6 steps): 88 s on 16 vCPUs (Intel Xeon).", "r²SCAN+U single point with band energies (5 atoms, 405 k-points, bands at 159 k-points, spin-polarised): 30 s on 16 vCPUs (Intel Xeon).", "r²SCAN+U single point with band energies (5 atoms, 405 k-points, bands at 21 k-points, spin-polarised): 30 s on 4 vCPUs (AMD EPYC).", "r²SCAN+U finite-difference Γ-point phonons with their ground state (5 atoms, 243 k-points, spin-polarised): 3.7 min on 16 vCPUs (AMD EPYC).", "r²SCAN+U single point with Berry-phase polarisation, 11 runs (5 atoms, 9×9×9 k-mesh, spin-polarised): 44 s to 6.5 min each on 16 vCPUs, summing to 27 min.", "HSE06 single point (5 atoms, 72 k-points, spin-polarised): 4.1 min on 16 vCPUs (Intel Xeon).", "HSE06 DFPT permittivity and Born charges with their ground state (5 atoms, 72 k-points, spin-polarised): 2.1 h on 32 vCPUs (Intel Xeon).", "PBEsol+U single point, 6 runs (spin-polarised): from 21 s (10 atoms, 60 k-points) to 3.3 min (10 atoms, 200 k-points) on 4 vCPUs, summing to 7.0 min.", "PBEsol+U single point (10 atoms, 60 k-points, spin-polarised): 1.8 min on 16 vCPUs (Intel Xeon).", "PBEsol+U search for the lowest filling of the orbitals, 2 runs (10 atoms, 16 k-points, spin-polarised, light settings): 15 s to 2.0 min each on 4 vCPUs (Intel Xeon).", "PBEsol+U single point with band energies, 2 runs (5 atoms, 405 k-points, spin-polarised): 56 s (bands at 158 k-points) and 72 s (bands at 50 k-points) on 4 vCPUs (Intel Xeon).", "PBEsol+U DFPT permittivity and Born charges with their ground state (5 atoms, 72 k-points, spin-polarised): 5.0 min on 4 vCPUs (Intel Xeon).", "PBEsol+U DFPT permittivity and Born charges with their ground state (5 atoms, 128 k-points, 1,280-point k-mesh for the field's response in a reduced basis, 2,160-point k-mesh for the sum of the electric susceptibility, spin-polarised): 2.4 min on 32 vCPUs (AMD EPYC).", "Together these used 80 vCPU-hours."]}}